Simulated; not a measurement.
{"fragment": "OH", "formula": "HO", "covered_by": "O*, 12 in the cell, or 10.7 a nm²", "face": "Mo(110)", "about": "Part of a network of reactions for the thermal atomic layer deposition of Mo on itself. The slab was cut from the crystal at rev-vdW-DF2's lattice (a = 3.149 Å), and is 6.7 Å thick, with its lowest 50% of atoms held. In rev-vdW-DF2's tests of this slab with Cl, CO and an adatom, a finer k-mesh than the energies' moved an energy of adsorption by up to 0.03 eV (1.5%), a wider cell (where the site was the same) by 0.02 eV (0.8%), and more held layers by 0.02 eV (0.9%), where the percentages are of those energies' mean size. ", "method": "Plane-wave PAW DFT in our DFT code. rev-vdW-DF2 made the structures and vibrations, from starts that learned potentials proposed, and r²SCAN+rVV10, optB88-vdW and RPBE are single points on those structures. optB88-vdW is close kin to rev-vdW-DF2, so their agreement shows little. RPBE has no dispersion, so it binds large fragments too weakly, to the slab and to each other. A star marks what is adsorbed. Energies are electronic, with no zero-point energy unless they say so. PET-MAD ran with D3 dispersion. The slab is Mo64, with its lowest 32 atoms held, in a cell of 1.12 nm² by 22.5 Å, with a dipole correction. Its k-mesh is 2×2 shifted for structures and 3×3 for energies, which are extrapolated from a Gaussian smearing of 0.2 eV. Each energy had a search for lower electronic states. rev-vdW-DF2's also tested for a magnet, and the other methods have spin only where it found one. In a bond or a structure the slab's atoms are marked (s) and the layer's (l), and z is from the slab's highest atom under the layer alone. Atoms count as bonded within 1.22 times the sum of their covalent radii plus 0.1 Å, and hollows of different stacking aren't told apart. Wavenumbers are with the slab held still, so by the reduced mass the stretch of a bond to one of its atoms is too low, by up to about half where that atom is much the lighter. The layer is held still too, so the stretch of a heavy atom's bond to one of its light atoms can be several times too low. The layer's copies are spectators, and whatever the equation names is added to them. Every structure has that same count, which stay whole on the slab but are arranged anew, and its energy is taken against the layer alone, as its own search arranged it, which needn't be the lowest way. What is added can squeeze the spectators into the rest of a small cell, which can cost more than on a wide face at this coverage. Only a metal atom that is added, bare or in a complex, may bond to spectators, and not if one of its ligands is their like. Any other bond to one counts as another species, and so as another step. Whether such a layer would form, or last at a process's temperature, isn't tested here.", "the_layer_alone_in_rev-vdW-DF2": {"copies_by_their_bonds": {"O to 3 Mo": 11, "O to 4 Mo": 1}}, "known_errors": ["Against 9 binding energies of H, O and small molecules on Ru, Rh and Ir, derived from measurements, the mean absolute error was 0.33 eV (29% of the mean size) in rev-vdW-DF2, 0.49 (43%) in r²SCAN+rVV10, 0.33 (29%) in optB88-vdW and 0.29 (25%) in RPBE. In rev-vdW-DF2, all of them were too strong. RPBE's error is mostly that of NH₃ and two alkanes, which it binds too weakly or not at all. In rev-vdW-DF2, 7 differences between them of over 0.2 eV (0.61 on average) were 25% off, and 100% had the right sign. So rev-vdW-DF2 missed our pass mark (0.2 eV and 25%, with differences under 50% off and 85% right in sign). Trends between faces are barely tested. No measured case had a halogen, a precursor or a large ligand, or was on Mo or a compound.", "That check is of clean faces. Among spectators only two values were checked, water's binding among O on Ru and CO's barrier to burning among O on Rh (with 0.44 of a layer, against the measured 0.5), and the mean absolute error was 0.18 eV (20% of the mean size) in rev-vdW-DF2, 0.33 (37%) in r²SCAN+rVV10, 0.18 (21%) in optB88-vdW and 0.27 (30%) in RPBE. These are too few for a pass.", "A lower arrangement may exist. A fragment that is no step's reactant has seldom had such a start.", "Of 161 random states and tops on covered faces, a search twice as long from another seed found one lower by over 0.1 eV for 29 (18%), by 1.12 eV at most, and only a higher one for 25. It found one for 1 of the 2 that had none.", "In 14 random cases with no spin in the narrower cells, VASP's r²SCAN+rVV10 gave the saddles' heights over their two ends within 0.008 eV of this program's on average (1.0% of their mean size), and 0.04 eV at worst."], "search": "The learned potential PET-MAD relaxed 56 starts, and then 32 changes to the lowest. Some were set aside, as it bonded to a spectator (1 start). Another learned potential relaxed the lowest again. DFT relaxed 5 of the proposed structures.", "reaction": "H2O(g) → OH* + 0.5 H2(g)", "its_energy_eV": {"covered": {"rev-vdW-DF2": -1.31, "r²SCAN+rVV10": -1.46, "optB88-vdW": -1.33, "RPBE": -0.66, "range": "0.80 eV, 67% of their mean size (0.15 eV without RPBE)", "signs": "agree"}, "clean": {"rev-vdW-DF2": -1.41, "r²SCAN+rVV10": -1.56, "optB88-vdW": -1.47, "RPBE": -0.88}}, "rise_from_the_clean_face_eV": {"rev-vdW-DF2": 0.1, "r²SCAN+rVV10": 0.1, "optB88-vdW": 0.14, "RPBE": 0.22, "range": "0.12 eV, 86% of their mean size (0.04 eV without RPBE)", "signs": "agree"}, "in_rev-vdW-DF2": {"bonded": "O to 3 Mo", "bonded_on_the_clean_face": "O to 3 Mo", "bonds_to_the_slab_Å": {"O1–Mo(s)": [2.09, 2.17, 2.18]}, "own_bonds_Å": {"O1–H2": 0.98}, "bader_charge_e": -0.53, "bader_charges_e": {"O1": -1.13, "H2": 0.61}, "work_function_eV": {"the_layer_alone": 5.94, "with_it": 5.58}, "wavenumbers_cm-1": "295 348 498 595 624 3592", "to_the_nearest_spectators_Å": ["O1–O(l) 2.70", "O1–O(l) 2.72", "O1–O(l) 2.76"], "structure_Å": "O1 0.00 0.00 1.28; H2 -0.07 0.00 2.26; Mo(s) -0.29 -1.65 -0.09; Mo(s) -1.34 0.88 -0.07; Mo(s) 1.40 0.83 -0.17; O(l) -0.94 2.53 1.12; O(l) 2.71 -0.02 1.07; O(l) -2.76 0.04 1.14"}, "run_times": ["a search for a fragment's layers with the learned potential PET-MAD (89 atoms): 1,288 s on 16 vCPUs (AMD EPYC).", "anneals by molecular dynamics, and relaxations with a learned potential, and not DFT (76 atoms): 125 s on one shared H100.", "relaxations with a learned potential, and not DFT, 2 runs (76 to 78 atoms): 1 to 2 s each on one shared H100.", "rev-vdW-DF2 relaxation of a slab in our DFT code, 10 runs (76 to 78 atoms): 40 to 87 s each on 16 vCPUs (AMD EPYC).", "rev-vdW-DF2 single point on a slab in our DFT code, with a search for lower electronic states, 3 runs (76 to 78 atoms): 17 to 319 s each on 16 vCPUs (AMD EPYC).", "a search for a fragment's poses with the learned potential PET-MAD (66 atoms): 62 s on 16 vCPUs (AMD EPYC).", "a search for a fragment's poses among spectators with the learned potential PET-MAD (78 atoms): 162 s on 16 vCPUs (AMD EPYC).", "r²SCAN+rVV10 single point on a slab in our DFT code, with a search for lower electronic states, 2 runs (76 to 78 atoms): 117 to 144 s each on 16 vCPUs (AMD EPYC).", "optB88-vdW single point on a slab in our DFT code, with a search for lower electronic states, 2 runs (76 to 78 atoms): 35 to 39 s each on 16 vCPUs (AMD EPYC).", "RPBE single point on a slab in our DFT code, with a search for lower electronic states, 2 runs (76 to 78 atoms): 31 to 35 s each on 16 vCPUs (AMD EPYC).", "rev-vdW-DF2 force constants of an adsorbate by finite differences in our DFT code (78 atoms): 155 s on 16 vCPUs (AMD EPYC)."]}